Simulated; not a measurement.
{"formula": "CeRh6Ge4", "space_group": "P-6m2", "property": "magnetic moments under pressure", "method": {"name": "r²SCAN, from cells of slightly less and more volume with the shape and atoms relaxed, at 0 K", "program": "dft", "known_error": "In our tests of r²SCAN on three strongly magnetic metals, the net moment's fall with pressure was within 12% of the measured one in two of them, but three times too small in YFe₂, and in 29 crystals whose d ln m/d ln V was 1 or more, another meta-GGA found no magnetic order in half, and typically differed by a factor of two in the rest."}, "notes": ["The remaining notes are on the crystal's structure and ground state.", "r²SCAN leaves the 4f electron of trivalent Ce at the Fermi level, which can make an insulator a metal. A partly filled 4f shell has several states in r²SCAN, and a calculation can end in one that is up to 0.1 eV per atom above the lowest.", "r²SCAN can give a metal moments that are too large, or that the real one lacks, and can choose the wrong order."], "caution": "The crystal's structure or ground state is in some doubt; see the notes after the results.", "values": {"log_moment_slope_with_log_volume": 2.22, "hydrostatic_bulk_modulus_GPa": 189}, "structure": {"cell": {"a": 7.161, "c": 3.859}, "sites": [["Ce", "1a", 0, 0, 0], ["Rh", "3j", 0.5329, 0.4671, 0], ["Rh", "3k", 0.1999, 0.8001, 0.5], ["Ge", "1c", "1/3", "2/3", 0], ["Ge", "3k", 0.801, 0.199, 0.5]], "relaxed_in": "r²SCAN", "starting_structure": "a calculated one from the Materials Project"}, "ground_state": {"method": "r²SCAN", "program": "dft", "energy_above_hull_meV_per_atom": 0, "magnetic_order": "antiferromagnetic"}, "notes_on_the_results": {"notes": ["With 2% less and more volume (steps of 0.02 in ln V), and the shape and atoms relaxed, in the same magnetic order, the pressure changes by +3.96 and −3.60 GPa, which is a bulk modulus of 189 GPa. Each 1% of volume changes a by 0.33% and c by 0.35%.", "The integral of the spin density's size, which is 0.08 μB per atom, changes by −4.68% when squeezed and by +4.19% when stretched, so d ln m/d ln V is 2.22.", "The remaining notes are on the crystal's structure and ground state.", "In its magnetic order, a distortion shifts atoms by up to 0.01 Å, which is averaged out in the structure that is given."]}, "run_times": {"this_property": ["r²SCAN relaxation in a fixed cell, 6 runs (22 atoms, 270 k-points, spin-polarised): from 6.5 min (3 steps) to 9.8 min (4 steps) on 16 vCPUs (AMD EPYC), summing to 46 min."]}}